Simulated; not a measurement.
{"formula": "Ta4CoAl", "space_group": "P4/mcc", "property": "optical response and colour of a metal", "method": {"name": "r²SCAN", "program": "dft", "known_error": "In our tests on 21 metals, its reflectance near 633 nm missed the measured one by 4 percentage points in the median, but by 19 to 28 in copper, TiN and AuAl₂, and in an earlier test by 38 in VN."}, "notes": ["The spectrum is that of independent particles, without local fields or spin–orbit coupling. The free electrons' damping isn't calculated, but taken as 0.1 eV. The transitions between bands are smeared by 0.1 eV, and their lifetimes, which would smooth peaks and dips, are left out.", "A reflectance is a flat surface's at normal incidence, and the colour is that of its mirror reflection in daylight. They and ε are means over polarisations. The film is free-standing and has that mean ε, and the sunlight is AM1.5G. The sphere is far smaller than the wavelength, and a value for a range is a mean over photon energy.", "The lowest plasmon is taken as the first energy at which ε₁ rises through zero with an ε₂ under 2, or under 5 if that zero is sharp. The strongest peak of energy loss can lie far higher. Over 8 eV ε₁ often grazes zero, so the plasmon can be many eV wide, and another zero could have counted. Its energy hasn't been tested against measurement.", "The remaining notes are on the crystal's structure and ground state.", "r²SCAN puts the magnetic metals Cr, Fe and Co too low in energy beside many of their compounds, so one that has been made can seem unstable, most of all where that element is among its competing phases."], "values": {"unscreened_plasma_energy_of_free_electrons_eV": 2.66, "least_unscreened_plasma_energy_over_polarisations_eV": 2.54, "polarisation_of_plasmon_and_onset": "along c", "lowest_plasmon_eV": 20.0, "interband_onset_eV": null, "reflectance_percent": {"450 nm": 53, "550 nm": 53, "633 nm": 56, "650 nm": 56}, "permittivity_at_633_nm": {"ε1": 3.2, "ε2": 26}, "interband_ε2": {"0.5 eV": 57, "0.75 eV": 42, "1 eV": 39, "1.25 eV": 36, "1.5 eV": 29, "2 eV": 26, "3 eV": 16, "5 eV": 12}, "colour_CIELAB": {"L*": 78, "a*": 4, "b*": 1, "C*": 4}, "sunlight_absorbed_by_an_opaque_piece_percent": 43, "daylight_through_a_10_nm_film_percent": 21, "width_of_hyperbolic_range_eV": 0.0, "absorption_of_a_small_sphere_in_water_um2_per_um3": {"400 to 700 nm": 12, "700 to 1350 nm": 4.0}, "mean_interband_ε2_from_800_to_2500_nm": 39}, "structure": {"cell": {"a": 6.25, "c": 5.023}, "sites": [["Ta", "8m", 0.144, 0.3282, 0], ["Co", "2a", 0, 0, 0.25], ["Al", "2c", 0.5, 0.5, 0.25]], "relaxed_in": "r²SCAN", "starting_structure": "a calculated one from the Alexandria database"}, "ground_state": {"method": "r²SCAN", "program": "dft", "energy_above_hull_meV_per_atom": 53, "magnetic_order": "none"}, "notes_on_the_results": {"notes": ["The free electrons' plasma energy is 2.66 eV (2.5 across c and 2.9 along c). The plasmon is given for light polarised along c, where the crystal conducts best. That polarisation's ε₁ first rises through zero at 0.58 eV, but with an ε₂ of 34 that is too damped to count as a plasmon. The lowest zero that is sharp, or has little loss, is the plasmon at 20.00 eV.", "For light polarised along c, the ε₂ of the transitions between bands is already over 1 at 0.3 eV, the lowest energy that is looked at, so no onset is given. A clear window, in which it stays under 1 just above the plasmon, is looked for only where the plasmon lies under 5 eV.", "The absorption of a small sphere of it in water has no strong, clear peak between 0.5 and 5 eV, but rises to 44 μm² per μm³ by 5 eV. The sphere's plasmon needs ε₁ near −3.5 and a small ε₂.", "From 2.74 eV to 3.46 eV, ε₁ is negative for one polarisation and positive for another, and that is the widest of several such stretches. But to count as hyperbolic it has to be larger in size than ε₂ in both, and no such range is 0.05 eV wide. Within that stretch it comes nearest at 3.14 eV, where ε is 2.4 + 15i across c and −2.4 + 16i along c."]}, "run_times": {"this_property": ["r²SCAN single point with independent-particle optics (12 atoms, 300 k-points, 150-point k-mesh for the optics, 182 bands, k·p interpolation between the k-points): 61 s on 4 vCPUs (AMD EPYC)."]}}